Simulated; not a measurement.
{"material": "amorphous SiO₂/largely crystalline HfO₂ with an oxide layer of 50% Nd and 50% P", "family": "dipole layers between amorphous silica and largely crystalline hafnia", "design": {"dopant": "Nd", "codopant": "P", "share": 50}, "added_cations_1e14_per_cm2": {"Nd": 3.63, "P": 3.63}, "method": "Learned potentials made this structure. NEP89 quenched the two films, and PET-MAD relaxed them, and then, with every mass set to 25 u, melted the middle of the stack at 5000 K, held it at 3200 K for 4.5 ps, cooled it to 1400 K in 9 ps and then to 100 K, and relaxed it. r²SCAN in our DFT code at 500 eV (PAW, Γ point, dipole correction) then relaxed it for up to 12 steps, towards 0.12 eV/Å. Atoms tagged 0 stayed where the potentials put them, and those tagged 2 moved as one body. The undoped stacks' and crystalline oxides' values were calculated beforehand in our DFT code, with the same PAW files. A threshold shift is the vacuum step of a blank, which is the same stack with a layer of HfO₂, less this stack's. The learned potential is poor for open 4f shells, so it melted La in place of Nd, and only the DFT relaxation tells the two apart. There Nd is trivalent, with its 4f electrons held in the core, so their levels are left out of the gap. In trials with P alone, no chain of bonds joined the silica to the hafnia in 3 of 16 cells. The shift of such a cell is that of two separate faces with the oxide between them, and not of a bonded gate stack.", "check_against_measurements": "This method missed its check: for six elements, differences between mean shifts were 0.32 V off, where 0.25 was allowed and predicting no change gives 0.44. That supports a large change's direction, and not its size. The other quantities are unchecked. No measured shift was compared for Nd. No measured shift was compared for P.", "limits": "There is no silicon channel, gate metal or fixed charge, and the layer was put at the interface by hand. The potentials have no explicit long-range electrostatics. PET-MAD's energies favour large dipoles more than r²SCAN's do, so it probably exaggerates differences between layers. The slab's free faces can set its gap. The melt's height is fixed by an assumed volume for each oxide, which the added thickness mostly repeats.", "note": "This is one small glass. Its step scatters from glass to glass by 0.6 to 1.2 V, depending on the layer, so only the mean of many is a prediction. A state's shares are as our DFT code divides it among the atoms, and another division would give other shares.", "caution": "Some of these results are doubtful; see the notes after them.", "zero_of_the_shifts": "The blank only adds HfO₂ to HfO₂, which should shift nothing, yet its vacuum step lies 0.26 ± 0.05 V from that of the stack with no layer, for an unknown cause. So the zero of these shifts is unsure by about that much, and those from the blank were mostly more negative than the measured ones.", "threshold_shift_of_all_cells_V": {"mean": -0.519, "standard_error": 0.081, "cells": 128, "mean_from_the_stack_with_no_layer": -0.254}, "r2SCAN": {"vacuum_step_hafnia_less_silica_eV": 0.728, "slab_gap_eV": 3.6, "highest_filled_state_shares": {"O": 0.95, "Si": 0.0, "Hf": 0.05, "P": 0.0, "Nd": 0.0}, "lowest_empty_state_shares": {"O": 0.73, "Si": 0.24, "Hf": 0.0, "P": 0.0, "Nd": 0.03}, "threshold_shift_V": -2.117, "largest_force_left_eV_per_angstrom": 0.088, "dopants": {"Nd": {"effective_coordination_number": 4.57, "oxygen_bond_angstrom": 2.338, "share_of_its_oxygens_on_Si": 0.12, "share_of_its_oxygens_on_Hf": 0.47}, "P": {"effective_coordination_number": 3.93, "oxygen_bond_angstrom": 1.54, "share_of_its_oxygens_on_Si": 0.0, "share_of_its_oxygens_on_Hf": 0.4}}, "Si_O_Si_bridges": 47, "oxygens_on_one_Si": 2, "O_O_bonds": 0}, "structure_from_the_learned_potentials": {"cell_angstrom": [10.5, 10.5, 30.0], "elements": "O O O Si O O Si Si O O O O O O Si O O Si Si O O O Si O O Si Si Si Si O O O Si Si O O O O O O O O O Si O Si O O O O O O Si Si Si O Si O Si O Si O O Si O Si Si O O O O O O O Hf O O O Hf O O O Hf O O O O Hf Hf Hf O Hf Hf Hf O Hf Hf O Hf O Hf Hf O O O Hf Hf O O O O O Hf O O O Hf O O O Hf Hf O Hf O Hf Hf O O O O O O O O O Hf O O O O O O O O O P P O Nd O P O O Nd O Nd Nd O O O O O O O P O O", "tags": "001010111011001110000110000011110101011110001100110011000111111100001100212122211211121222112121112111212212211112122212222121111112221122221212111111111111111111111111", "positions_angstrom": [[1.993, 1.491, 8.894], [4.124, 2.274, 7.497], [1.779, 9.308, 12.247], [9.264, 4.665, 5.972], [8.588, 8.844, 10.022], [5.684, 2.677, 5.465], [4.734, 10.03, 9.533], [3.83, 3.932, 11.159], [8.172, 0.847, 10.333], [8.797, 4.752, 7.527], [7.277, 8.441, 12.284], [1.026, 5.703, 9.669], [2.145, 7.383, 7.957], [10.11, 0.345, 8.649], [6.457, 5.334, 10.604], [9.864, 8.302, 12.669], [3.575, 3.596, 9.643], [0.971, 0.713, 7.886], [4.201, 2.12, 5.891], [4.209, 0.537, 5.529], [8.827, 8.846, 5.982], [4.221, 2.691, 12.09], [8.7, 10.281, 9.231], [0.707, 1.694, 6.604], [6.186, 9.282, 5.962], [2.077, 8.446, 6.724], [9.853, 7.606, 6.292], [4.667, 9.713, 6.35], [4.912, 1.259, 11.775], [4.036, 7.943, 12.588], [7.611, 4.818, 11.621], [6.576, 4.54, 9.195], [0.854, 7.152, 8.922], [8.893, 3.864, 11.317], [7.365, 2.613, 7.596], [4.987, 5.08, 11.296], [4.688, 10.034, 7.938], [3.494, 9.296, 10.281], [1.308, 6.704, 12.117], [0.646, 8.2, 10.159], [4.128, 0.066, 12.538], [10.065, 7.369, 7.918], [2.804, 2.816, 5.318], [7.881, 3.848, 8.514], [4.808, 1.041, 10.162], [8.013, 1.167, 11.914], [1.689, 9.894, 7.329], [1.978, 3.761, 7.595], [10.282, 4.576, 11.708], [6.725, 6.866, 10.266], [3.549, 8.567, 6.049], [7.71, 10.076, 7.985], [3.383, 9.223, 11.925], [1.099, 5.352, 11.246], [2.926, 2.761, 8.464], [8.186, 3.61, 5.299], [1.425, 3.113, 6.21], [6.052, 9.32, 10.108], [8.496, 9.008, 13.222], [8.707, 0.089, 12.868], [7.177, 8.348, 10.673], [8.765, 2.556, 12.227], [6.441, 1.294, 12.273], [0.705, 8.204, 11.791], [9.304, 6.249, 5.556], [7.235, 2.443, 5.974], [7.643, 9.903, 6.375], [7.726, 0.898, 5.683], [8.874, 3.477, 9.745], [2.436, 4.54, 11.749], [0.268, 4.088, 5.639], [0.856, 7.983, 5.741], [8.353, 4.831, 24.648], [9.431, 8.354, 20.96], [1.809, 3.078, 24.272], [4.404, 4.392, 18.104], [8.351, 1.331, 24.644], [0.338, 10.079, 22.887], [9.724, 8.328, 23.173], [1.635, 0.978, 20.661], [9.458, 9.704, 18.686], [0.336, 3.08, 22.885], [4.28, 6.145, 16.989], [9.677, 6.753, 18.798], [9.436, 4.735, 21.119], [3.06, 10.086, 22.689], [4.263, 8.344, 21.079], [1.81, 10.079, 24.274], [1.81, 6.577, 24.268], [7.06, 6.578, 24.276], [1.974, 4.861, 20.424], [2.334, 2.815, 20.371], [4.476, 8.331, 23.17], [2.965, 10.057, 20.596], [3.104, 8.331, 24.64], [5.549, 8.478, 19.291], [8.655, 6.473, 20.501], [1.752, 2.715, 16.802], [7.057, 3.078, 24.273], [10.449, 7.861, 16.526], [8.267, 3.058, 20.481], [3.739, 2.929, 16.899], [0.661, 1.33, 24.7], [5.667, 1.934, 17.495], [3.104, 4.828, 24.639], [9.724, 1.329, 23.173], [8.554, 10.273, 20.434], [5.913, 8.332, 24.701], [5.586, 3.078, 22.882], [4.277, 10.099, 19.052], [9.434, 1.432, 21.109], [9.873, 1.968, 17.208], [5.57, 1.293, 19.501], [3.062, 6.58, 22.684], [6.22, 3.176, 20.261], [5.588, 6.58, 22.886], [4.471, 1.328, 23.173], [0.663, 4.832, 24.698], [7.709, 1.412, 19.34], [8.312, 10.079, 22.689], [7.059, 10.079, 24.273], [9.722, 4.829, 23.173], [8.354, 8.329, 24.646], [5.82, 5.059, 19.416], [0.663, 8.326, 24.699], [3.002, 6.475, 20.604], [0.38, 8.322, 18.692], [1.51, 9.804, 17.599], [2.121, 6.953, 17.271], [4.311, 1.208, 21.102], [4.221, 6.853, 18.956], [8.31, 6.579, 22.69], [0.338, 6.578, 22.879], [5.912, 4.829, 24.697], [6.592, 9.932, 20.238], [4.552, 5.156, 21.013], [4.475, 4.829, 23.168], [5.91, 1.328, 24.699], [3.057, 3.074, 22.686], [3.103, 1.33, 24.648], [7.901, 4.704, 19.181], [8.308, 3.082, 22.689], [1.804, 8.269, 20.103], [5.59, 10.08, 22.88], [2.122, 8.663, 15.446], [10.415, 4.385, 17.122], [0.429, 3.013, 17.556], [1.328, 7.382, 16.023], [3.581, 4.71, 15.749], [9.202, 10.488, 16.42], [7.35, 3.441, 16.234], [6.41, 2.271, 16.121], [6.146, 8.892, 17.427], [0.704, 2.965, 19.07], [3.414, 6.095, 13.778], [5.133, 2.537, 15.295], [5.52, 9.41, 15.429], [8.455, 5.523, 17.011], [6.756, 6.907, 20.058], [0.821, 0.256, 15.388], [7.096, 0.964, 15.672], [4.614, 7.253, 15.345], [6.237, 5.984, 17.468], [3.335, 0.269, 16.054], [8.07, 8.873, 14.75], [1.96, 10.136, 16.159], [1.312, 6.409, 14.885], [3.558, 2.267, 18.912]]}, "structure_after_r2SCAN": {"cell_angstrom": [10.5, 10.5, 30.0], "elements": "O O O Si O O Si Si O O O O O O Si O O Si Si O O O Si O O Si Si Si Si O O O Si Si O O O O O O O O O Si O Si O O O O O O Si Si Si O Si O Si O Si O O Si O Si Si O O O O O O O Hf O O O Hf O O O Hf O O O O Hf Hf Hf O Hf Hf Hf O Hf Hf O Hf O Hf Hf O O O Hf Hf O O O O O Hf O O O Hf O O O Hf Hf O Hf O Hf Hf O O O O O O O O O Hf O O O O O O O O O P P O Nd O P O O Nd O Nd Nd O O O O O O O P O O", "tags": "001010111011001110000110000011110101011110001100110011000111111100001100212122211211121222112121112111212212211112122212222121111112221122221212111111111111111111111111", "positions_angstrom": [[1.993, 1.491, 8.894], [4.124, 2.274, 7.497], [1.809, 9.33, 12.233], [9.264, 4.665, 5.972], [8.593, 8.895, 10.04], [5.684, 2.677, 5.465], [4.749, 10.082, 9.533], [3.884, 3.971, 11.149], [8.152, 0.92, 10.283], [8.797, 4.752, 7.527], [7.313, 8.483, 12.302], [1.046, 5.711, 9.673], [2.145, 7.383, 7.957], [10.11, 0.345, 8.649], [6.507, 5.391, 10.582], [9.899, 8.278, 12.616], [3.57, 3.603, 9.643], [0.971, 0.713, 7.886], [4.201, 2.12, 5.891], [4.209, 0.537, 5.529], [8.827, 8.846, 5.982], [4.311, 2.741, 12.071], [8.691, 10.315, 9.237], [0.707, 1.694, 6.604], [6.186, 9.282, 5.962], [2.077, 8.446, 6.724], [9.853, 7.606, 6.292], [4.667, 9.713, 6.35], [4.955, 1.288, 11.765], [4.107, 7.958, 12.411], [7.689, 4.903, 11.577], [6.596, 4.575, 9.178], [0.854, 7.152, 8.922], [8.942, 3.901, 11.303], [7.365, 2.613, 7.596], [5.042, 5.118, 11.257], [4.688, 10.034, 7.938], [3.47, 9.396, 10.234], [1.361, 6.727, 12.109], [0.667, 8.214, 10.139], [4.126, 0.115, 12.493], [10.065, 7.369, 7.918], [2.804, 2.816, 5.318], [7.881, 3.848, 8.514], [4.864, 1.099, 10.138], [8.045, 1.199, 11.882], [1.689, 9.894, 7.329], [1.978, 3.761, 7.595], [10.355, 4.562, 11.693], [6.758, 6.92, 10.234], [3.549, 8.567, 6.049], [7.71, 10.076, 7.985], [3.406, 9.262, 11.882], [1.164, 5.375, 11.262], [2.926, 2.761, 8.464], [8.186, 3.61, 5.299], [1.425, 3.113, 6.21], [6.052, 9.359, 10.121], [8.585, 9.05, 13.182], [8.824, 0.103, 12.736], [7.18, 8.396, 10.696], [8.758, 2.602, 12.211], [6.48, 1.257, 12.277], [0.758, 8.213, 11.776], [9.304, 6.249, 5.556], [7.235, 2.443, 5.974], [7.643, 9.903, 6.375], [7.726, 0.898, 5.683], [8.894, 3.498, 9.73], [2.519, 4.598, 11.761], [0.268, 4.088, 5.639], [0.856, 7.983, 5.741], [8.804, 4.894, 24.529], [9.919, 8.405, 20.781], [2.26, 3.142, 24.153], [4.766, 4.495, 17.999], [8.802, 1.395, 24.524], [0.789, 10.143, 22.767], [10.175, 8.392, 23.054], [2.089, 1.064, 20.554], [9.823, 9.763, 18.547], [0.787, 3.144, 22.765], [4.734, 6.246, 16.864], [10.086, 6.78, 18.666], [9.862, 4.79, 20.994], [3.512, 10.15, 22.569], [4.7, 8.406, 20.962], [2.261, 10.143, 24.155], [2.261, 6.641, 24.148], [7.512, 6.642, 24.156], [2.416, 4.92, 20.373], [2.826, 2.877, 20.268], [4.927, 8.394, 23.051], [3.383, 10.117, 20.484], [3.555, 8.394, 24.521], [5.97, 8.536, 19.237], [9.078, 6.52, 20.382], [2.211, 2.759, 16.642], [7.508, 3.142, 24.153], [10.757, 8.002, 16.434], [8.697, 3.116, 20.384], [4.185, 3.022, 16.782], [1.112, 1.393, 24.581], [6.139, 2.065, 17.399], [3.555, 4.892, 24.519], [10.175, 1.393, 23.053], [8.974, 10.346, 20.32], [6.364, 8.396, 24.581], [6.037, 3.141, 22.763], [4.706, 10.168, 18.953], [9.872, 1.499, 20.982], [10.354, 1.962, 17.165], [5.991, 1.355, 19.387], [3.514, 6.644, 22.565], [6.655, 3.248, 20.145], [6.039, 6.644, 22.766], [4.922, 1.392, 23.053], [1.114, 4.895, 24.579], [8.122, 1.467, 19.242], [8.763, 10.143, 22.57], [7.51, 10.143, 24.153], [10.173, 4.893, 23.054], [8.805, 8.393, 24.527], [6.234, 5.108, 19.286], [1.114, 8.39, 24.58], [3.429, 6.535, 20.494], [0.752, 8.375, 18.664], [1.913, 9.87, 17.544], [2.409, 7.042, 17.233], [4.74, 1.303, 20.982], [4.647, 6.922, 18.826], [8.762, 6.643, 22.571], [0.789, 6.642, 22.759], [6.363, 4.892, 24.578], [7.027, 9.985, 20.148], [4.997, 5.221, 20.887], [4.926, 4.892, 23.049], [6.361, 1.392, 24.58], [3.508, 3.138, 22.566], [3.554, 1.394, 24.529], [8.326, 4.763, 19.06], [8.759, 3.146, 22.569], [2.235, 8.331, 20.02], [6.041, 10.144, 22.76], [2.461, 8.721, 15.379], [10.838, 4.378, 16.962], [0.898, 3.04, 17.433], [1.639, 7.484, 15.983], [4.031, 4.81, 15.605], [9.625, 10.524, 16.37], [7.835, 3.493, 16.085], [6.877, 2.336, 16.02], [6.546, 8.918, 17.368], [1.232, 3.059, 18.93], [3.615, 6.208, 13.764], [5.602, 2.582, 15.18], [5.867, 9.513, 15.445], [8.899, 5.509, 16.965], [7.181, 6.946, 19.926], [1.207, 0.325, 15.331], [7.54, 1.001, 15.618], [4.914, 7.4, 15.214], [6.655, 6.001, 17.287], [3.74, 0.278, 15.958], [8.246, 8.974, 14.724], [2.343, 10.194, 16.1], [1.604, 6.497, 14.851], [4.028, 2.32, 18.769]]}, "notes_on_the_results": {"known_limit": "Where our DFT code holds a lanthanide's 4f shell in the core, it uses pslibrary's PAW files with an added f projector. That projector was set by agreement with VASP, so a repeat in VASP isn't wholly independent. "}, "run_times": ["melt and quench of 2 cells with the learned potential PET-MAD, 64 runs (168 atoms): 2,090 to 5,038 s each on 4 vCPUs (AMD EPYC, Intel Xeon).", "r²SCAN relaxation in our DFT code, 128 runs (168 atoms): 156 to 801 s each on 16 vCPUs (AMD EPYC, Intel Xeon).", "HSE06 single point in our DFT code, 4 runs (168 atoms): 459 to 855 s each on 16 vCPUs (AMD EPYC, Intel Xeon)."]}